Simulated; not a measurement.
{"formula": "Sr3Co(CN)3", "space_group": "P6_3/m", "property": "point defect", "of": {"defect": "interstitial H"}, "method": {"name": "r²SCAN supercell at one k-point, searched from several starting structures in PBEsol, corrected for its size, and set against HSE06's band edges", "program": "VASP 6.6.1, with our DFT code for the band edges and the permittivity, and pydefect 0.10.1 for the correction", "known_error": "Hydrogen's levels were 0.07 eV from measured ones on average in eight semiconductors; formation energies were 0.5 eV off for Schottky and Frenkel pairs, nearly all in halides, and a like calculation of neutral oxygen vacancies was 0.8 eV off."}, "notes": ["Charges from +1 to −1 were calculated, in a supercell of 60 atoms whose images lie 10.2 Å apart. There, at one mean-value k-point, away from Γ, VASP relaxed eleven defect structures with PBEsol, and then, with r²SCAN, the best at each charge that the defect held. A relaxation stops, often at its first step in the second functional, once it is predicted to gain under 4 meV more in the first or 8 meV in the second, and that gain is counted. One that runs out of steps may have up to 50 meV left. The size correction (after Kumagai and Oba) uses a static permittivity of 10.2 to 12.8 by axis.", "Only its likeliest places were calculated, so a lower one may have been missed. Only the nearest neighbours are listed, so longer bonds may be left out. HSE06 may make the gap of a non-magnetic compound of Co far too wide, as it does pyrite's by over 1 eV, so levels may lie nearer one edge or both than is given. The edges' error also passes into the formation energies of charged states, and of those with a shallow or localised carrier.", "The remaining notes are on the crystal's structure and ground state.", "The gap in r²SCAN is typically 20 to 30% too narrow, by our tests."], "caution": "Some of these results are doubtful; see the notes after them.", "structure": {"cell": {"a": 8.68, "c": 5.389}, "sites": [["Sr", "6h", 0.372, 0.0655, 0.25], ["Co", "2c", "1/3", "2/3", 0.25], ["C", "6h", 0.1492, 0.6957, 0.25], ["N", "6h", 0.0236, 0.7248, 0.25]], "relaxed_in": "r²SCAN", "starting_structure": "a calculated one from the Materials Project"}, "values": {"host_band_gap_eV": 1.69, "stable_charges": [1, -1], "further_charges_may_be_stable": true, "transition_levels": [{"charges": "+1/-1", "above_valence_band_eV": 1.11, "below_conduction_band_eV": 0.58}], "formation_energy_with_fermi_level_at_valence_band_top_eV": {"+1": -0.33, "-1": 1.89}, "formation_energy_with_fermi_level_in_mid_gap_eV": 0.51, "growth_for_these_energies": {"favours_the_defect": "most", "chemical_potentials_from_elements_at_0_K_eV": {"H": -0.71}, "in_equilibrium_with": ["H₂ gas at 1000 K and 1 bar"]}}, "ground_state": {"method": "r²SCAN", "program": "our DFT code", "energy_above_hull_meV_per_atom": 0, "magnetic_order": "none"}, "notes_on_the_results": {"notes": ["Aligned by the mean electrostatic potential, HSE06's valence-band top lies 0.17 eV below r²SCAN's, and its conduction-band bottom 0.29 eV above r²SCAN's, whose gap is 1.22 eV with the supercell's settings. Unless it is said below, a deep level stays put while those edges move, so its depth changes by that edge's shift.", "The level (+1/−1) is where those two charges cross, but the charge 0 may be stable between them, since the search for a trapped electron found only one that has at most a quarter of its orbital on any one atom, and whose depth this method can't give. The charge of −1 may not be stable at all, since the state at a charge of 0 may lie lower.", "At a charge of +1, it has 1 Co at 1.58 Å. At a charge of −1, it has 6 Sr at 2.96 to 3.22 Å and 6 N at 2.98 to 3.12 Å.", "These further numbers aren't settled. At a charge of 0 the search for a trapped electron found one that is bound by 0.24 eV, but only 16% of it lies on its leading atom. The distortion that traps the electron costs 0.63 eV, so that its light would peak at 0.82 eV.", "H₂ is taken as no richer than at 1000 K and 1 bar, and all else is at 0 K. With the Fermi level less than 0.33 eV above the valence-band top its energy is below zero, so it would form until it had pushed the Fermi level back."]}, "run_times": {"this_property": ["Our DFT code, r²SCAN single point (20 atoms, 45 k-points): 8 s on 4 vCPUs (Intel Xeon 6975P-C).", "Our DFT code, HSE06 single point with band energies (20 atoms, 45 k-points, bands at 1 k-point): 74 s on 16 vCPUs (AMD EPYC).", "Our DFT code, r²SCAN single point with band energies (20 atoms, 96 k-points, bands at 4 k-points): 18 s on 4 vCPUs (AMD EPYC).", "Our DFT code, r²SCAN DFPT Γ-point phonons, permittivity and Born charges with their ground state (20 atoms, 45 k-points, further k-points of its own for the field's response): 50 s on 16 vCPUs (AMD EPYC).", "pydefect, finite-size charge corrections, 20 runs: 1 to 5 s each on 4 vCPUs, summing to 54 s.", "Its runs, timed or not, include those on the perfect crystal, and any on an element, but not those behind its hull of competing phases."]}}